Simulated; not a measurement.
{"material": "AlAs₀.₇₅P₀.₂₅/MgS on Ge(110)", "family": "junctions between semiconductors of different families", "design": {"substrate": "Ge", "face": "110", "first": "AlAs0.75P0.25", "second": "MgS"}, "junction": "AlAs₀.₇₅P₀.₂₅/MgS on Ge(110)", "substrate": "Ge", "face": "110", "method": "VASP. Each layer is strained to the substrate's lattice and relaxed in r²SCAN+rVV10. Its band edges are HSE06's, plus the shift that spin–orbit coupling gives the valence edge in r²SCAN. A superlattice of the two, relaxed in r²SCAN, lines them up. An alloy's conduction edge is the centre of its lowest unfolded valley. Its valence edge comes from the centre of its cell's three top levels, split again by the standard three-band formula, with its parents' calculated splitting under this strain and the cell's own strength of spin–orbit coupling.", "check_against_measurements": {"summary": "Against 14 measured junctions between families, the barrier for holes missed by 0.38 eV on average and by up to 0.75. Ten have germanium or its tin alloy as one side, six of them from one laboratory, and all ten steps came out too large in size. Only two join a III–V to a II–VI, and both came out about 0.2 eV too small. The other two, with silicon and copper chloride, came out 0.6 eV too small, and silicon-rich layers were left out of these rules after that was seen. Ten were measured on (001), where the offset depends on the interface's make-up, and all were calculated on (110). Barriers for electrons missed by 0.34 on average, their changes were no better than predicting none, and the gaps weren't scored.", "properties": {"barrier for holes": {"bar": "missed, with values 0.38 eV off on average against a bar of 0.34, though its error in a change is 0.17 where predicting no change has 0.49", "least_change_taken_as_resolved": "0.65 eV"}}, "failed": {"barrier for electrons": "an error in a change of 0.34 eV, against a bar of 0.17 and 0.33 for predicting no change"}}, "limits": "The atoms are at rest and the interfaces abrupt. Each layer is taken as coherent and uniform, whether or not it could be grown so. This method's gaps are mostly too small, by up to about 0.3 eV in cubic III–V compounds, 0.5 in cubic II–VI ones and 0.9 in ZnO, so it can close a narrow gap that is really open. Real interfaces between families mix and dope each other, which is left out. Against the centre of the top levels in cells of 256 atoms, in r²SCAN without spin–orbit coupling, an alloy's valence edge was mostly within 0.04 eV, but up to 0.12 too low in alloys of very unlike anions, whose highest, partly localised level lay up to 0.18 above it. The small cell also mixes the valleys, so the conduction edge can lie 0.3 eV above the cell's lowest level, and is then uncertain by about 0.1.", "definition": "A barrier is the step in energy that a carrier meets in passing from the first layer into the second, as the mean of the superlattice's two interfaces. For electrons it is the second layer's conduction edge less the first's, and for holes the first layer's valence edge less the second's.", "barriers_eV": {"HSE06": {"electrons": 0.296, "holes": 2.215}, "HSE06 with spin–orbit coupling": {"electrons": 0.296, "holes": 2.255}}, "alignment_as_calculated": "of type I, with both carriers in the first layer, though its smaller barrier is near enough to zero for the method's error to change the type", "first_layer": {"material": "AlAs0.75P0.25", "cell": "one special quasirandom structure of 32 atoms", "unstrained_a_by_Vegards_law_A": 5.615, "mean_strain_in_plane_percent": 0.62, "strain_along_growth_axis_percent": -0.41, "mean_tensile_stress_in_plane_GPa": 1.1, "mean_bond_lengths_A": {"Al–As": 2.454, "Al–P": 2.392}, "band_gap_eV": {"HSE06": 2.045, "HSE06 with spin–orbit coupling": 1.983}, "HSE06_valleys_above_conduction_edge_eV": {"X": [0.0, 0.0, 0.02], "Δ": [0.14, 0.15, 0.16], "L": [0.85, 0.85, 0.96, 0.96], "Γ": [1.0]}, "splitting_of_top_two_valence_bands_from_its_parents_under_this_strain_eV": 0.053, "small_cells_own_highest_level_above_the_valence_edge_eV": 0.001, "structure_before_relaxing": {"cell_A": [[7.99, 0.0, 0.0], [0.0, 11.3, 0.0], [0.0, 0.0, 7.911]], "symbols": ["Al", "As", "Al", "As", "Al", "As", "Al", "As", "Al", "As", "Al", "As", "Al", "P", "Al", "As", "Al", "As", "Al", "As", "Al", "P", "Al", "P", "Al", "As", "Al", "As", "Al", "P", "Al", "As"], "positions_A": [[0.0, 0.0, 0.989], [0.0, 1.412, 2.967], [1.998, 2.825, 2.967], [1.998, 4.238, 0.989], [0.0, 0.0, 4.945], [0.0, 1.412, 6.922], [1.998, 2.825, 6.922], [1.998, 4.238, 4.945], [0.0, 5.65, 0.989], [0.0, 7.062, 2.967], [1.998, 8.475, 2.967], [1.998, 9.888, 0.989], [0.0, 5.65, 4.945], [0.0, 7.062, 6.922], [1.998, 8.475, 6.922], [1.998, 9.888, 4.945], [3.995, 0.0, 0.989], [3.995, 1.412, 2.967], [5.993, 2.825, 2.967], [5.993, 4.238, 0.989], [3.995, 0.0, 4.945], [3.995, 1.412, 6.922], [5.993, 2.825, 6.922], [5.993, 4.238, 4.945], [3.995, 5.65, 0.989], [3.995, 7.062, 2.967], [5.993, 8.475, 2.967], [5.993, 9.888, 0.989], [3.995, 5.65, 4.945], [3.995, 7.062, 6.922], [5.993, 8.475, 6.922], [5.993, 9.888, 4.945]]}, "structure_after_relaxing": {"cell_A": [[7.99, 0.0, 0.0], [0.0, 11.3, 0.0], [0.0, 0.0, 7.908]], "symbols": ["Al", "As", "Al", "As", "Al", "As", "Al", "As", "Al", "As", "Al", "As", "Al", "P", "Al", "As", "Al", "As", "Al", "As", "Al", "P", "Al", "P", "Al", "As", "Al", "As", "Al", "P", "Al", "As"], "positions_A": [[-0.006, -0.006, 0.98], [-0.009, 1.429, 2.972], [2.0, 2.843, 2.968], [2.004, 4.254, 0.966], [0.0, -0.015, 4.951], [-0.008, 1.432, 6.914], [2.04, 2.788, 6.917], [2.004, 4.256, 4.964], [-0.003, 5.671, 0.938], [-0.007, 7.051, 2.974], [2.004, 8.471, 2.971], [2.007, 9.879, 0.964], [-0.042, 5.635, 4.994], [-0.007, 7.055, 6.911], [1.998, 8.39, 6.912], [2.006, 9.879, 4.966], [4.002, 0.031, 0.94], [4.004, 1.427, 2.972], [5.99, 2.88, 3.01], [5.986, 4.251, 0.969], [3.995, 0.022, 4.991], [4.004, 1.428, 6.913], [5.951, 2.825, 6.879], [5.985, 4.254, 4.967], [3.998, 5.68, 0.944], [4.002, 7.052, 2.974], [5.986, 8.48, 2.965], [5.984, 9.879, 0.964], [4.036, 5.644, 4.987], [4.002, 7.055, 6.911], [5.993, 8.399, 6.919], [5.984, 9.879, 4.967]]}}, "second_layer": {"material": "MgS", "cell": "four atoms", "unstrained_a_by_Vegards_law_A": 5.647, "mean_strain_in_plane_percent": 0.05, "strain_along_growth_axis_percent": -0.14, "mean_tensile_stress_in_plane_GPa": -0.1, "mean_bond_lengths_A": {"Mg–S": 2.445}, "band_gap_eV": {"HSE06": 4.556, "HSE06 with spin–orbit coupling": 4.534}, "HSE06_valleys_above_conduction_edge_eV": {"Γ": [0.0], "X": [0.29, 0.29, 0.29], "Δ": [0.49, 0.49, 0.49], "L": [1.71, 1.71, 1.72, 1.72]}, "r2SCAN_splitting_of_top_two_valence_bands_eV": 0.008, "structure_before_relaxing": {"cell_A": [[3.995, 0.0, 0.0], [0.0, 5.65, 0.0], [0.0, 0.0, 3.992]], "symbols": ["Mg", "S", "Mg", "S"], "positions_A": [[0.0, 0.0, 0.998], [0.0, 1.412, 2.994], [1.998, 2.825, 2.994], [1.998, 4.238, 0.998]]}, "structure_after_relaxing": {"cell_A": [[3.995, 0.0, 0.0], [0.0, 5.65, 0.0], [0.0, 0.0, 3.988]], "symbols": ["Mg", "S", "Mg", "S"], "positions_A": [[-0.0, -0.001, 0.997], [0.0, 1.413, 2.991], [1.998, 2.824, 2.991], [1.998, 4.238, 0.997]]}}, "superlattice_before_relaxing": {"cell_A": [[7.99, 0.0, 0.0], [0.0, 11.3, 0.0], [0.0, 0.0, 31.767]], "symbols": ["Al", "As", "Al", "As", "Al", "As", "Al", "As", "Al", "As", "Al", "As", "Al", "P", "Al", "As", "Al", "As", "Al", "As", "Al", "P", "Al", "P", "Al", "As", "Al", "As", "Al", "P", "Al", "As", "Al", "As", "Al", "As", "Al", "As", "Al", "As", "Al", "As", "Al", "As", "Al", "P", "Al", "As", "Al", "As", "Al", "As", "Al", "P", "Al", "P", "Al", "As", "Al", "As", "Al", "P", "Al", "As", "Mg", "S", "Mg", "S", "Mg", "S", "Mg", "S", "Mg", "S", "Mg", "S", "Mg", "S", "Mg", "S", "Mg", "S", "Mg", "S", "Mg", "S", "Mg", "S", "Mg", "S", "Mg", "S", "Mg", "S", "Mg", "S", "Mg", "S", "Mg", "S", "Mg", "S", "Mg", "S", "Mg", "S", "Mg", "S", "Mg", "S", "Mg", "S", "Mg", "S", "Mg", "S", "Mg", "S", "Mg", "S", "Mg", "S", "Mg", "S", "Mg", "S", "Mg", "S"], "positions_A": [[7.984, 11.294, 0.98], [7.981, 1.429, 2.972], [2.0, 2.843, 2.968], [2.004, 4.254, 0.966], [0.0, 11.285, 4.951], [7.982, 1.432, 6.914], [2.04, 2.788, 6.917], [2.004, 4.256, 4.964], [7.988, 5.671, 0.938], [7.984, 7.051, 2.974], [2.004, 8.471, 2.971], [2.007, 9.879, 0.964], [7.948, 5.635, 4.994], [7.983, 7.055, 6.911], [1.998, 8.39, 6.912], [2.006, 9.879, 4.966], [4.002, 0.031, 0.94], [4.004, 1.427, 2.972], [5.99, 2.88, 3.01], [5.986, 4.251, 0.969], [3.995, 0.022, 4.991], [4.004, 1.428, 6.913], [5.951, 2.825, 6.879], [5.985, 4.254, 4.967], [3.998, 5.68, 0.944], [4.002, 7.052, 2.974], [5.986, 8.48, 2.965], [5.984, 9.879, 0.964], [4.036, 5.644, 4.987], [4.002, 7.055, 6.911], [5.993, 8.399, 6.919], [5.984, 9.879, 4.967], [7.984, 11.294, 8.888], [7.981, 1.429, 10.881], [2.0, 2.843, 10.876], [2.004, 4.254, 8.875], [0.0, 11.285, 12.86], [7.982, 1.432, 14.822], [2.04, 2.788, 14.825], [2.004, 4.256, 12.873], [7.988, 5.671, 8.846], [7.984, 7.051, 10.883], [2.004, 8.471, 10.88], [2.007, 9.879, 8.872], [7.948, 5.635, 12.902], [7.983, 7.055, 14.82], [1.998, 8.39, 14.821], [2.006, 9.879, 12.875], [4.002, 0.031, 8.848], [4.004, 1.427, 10.88], [5.99, 2.88, 10.918], [5.986, 4.251, 8.877], [3.995, 0.022, 12.899], [4.004, 1.428, 14.821], [5.951, 2.825, 14.788], [5.985, 4.254, 12.875], [3.998, 5.68, 8.852], [4.002, 7.052, 10.882], [5.986, 8.48, 10.874], [5.984, 9.879, 8.873], [4.036, 5.644, 12.896], [4.002, 7.055, 14.819], [5.993, 8.399, 14.828], [5.984, 9.879, 12.875], [7.99, 11.299, 16.814], [7.99, 1.413, 18.807], [1.998, 2.824, 18.808], [1.998, 4.238, 16.814], [7.99, 11.299, 20.801], [7.99, 1.413, 22.795], [1.998, 2.824, 22.795], [1.998, 4.238, 20.801], [7.99, 11.299, 24.789], [7.99, 1.413, 26.783], [1.998, 2.824, 26.783], [1.998, 4.238, 24.789], [7.99, 11.299, 28.776], [7.99, 1.413, 30.77], [1.998, 2.824, 30.77], [1.998, 4.238, 28.776], [7.99, 5.649, 16.814], [7.99, 7.063, 18.807], [1.998, 8.474, 18.808], [1.998, 9.888, 16.814], [7.99, 5.649, 20.801], [7.99, 7.063, 22.795], [1.998, 8.474, 22.795], [1.998, 9.888, 20.801], [7.99, 5.649, 24.789], [7.99, 7.063, 26.783], [1.998, 8.474, 26.783], [1.998, 9.888, 24.789], [7.99, 5.649, 28.776], [7.99, 7.063, 30.77], [1.998, 8.474, 30.77], [1.998, 9.888, 28.776], [3.995, 11.299, 16.814], [3.995, 1.413, 18.807], [5.993, 2.824, 18.808], [5.993, 4.238, 16.814], [3.995, 11.299, 20.801], [3.995, 1.413, 22.795], [5.993, 2.824, 22.795], [5.993, 4.238, 20.801], [3.995, 11.299, 24.789], [3.995, 1.413, 26.783], [5.993, 2.824, 26.783], [5.993, 4.238, 24.789], [3.995, 11.299, 28.776], [3.995, 1.413, 30.77], [5.993, 2.824, 30.77], [5.993, 4.238, 28.776], [3.995, 5.649, 16.814], [3.995, 7.063, 18.807], [5.993, 8.474, 18.808], [5.993, 9.888, 16.814], [3.995, 5.649, 20.801], [3.995, 7.063, 22.795], [5.993, 8.474, 22.795], [5.993, 9.888, 20.801], [3.995, 5.649, 24.789], [3.995, 7.063, 26.783], [5.993, 8.474, 26.783], [5.993, 9.888, 24.789], [3.995, 5.649, 28.776], [3.995, 7.063, 30.77], [5.993, 8.474, 30.77], [5.993, 9.888, 28.776]]}, "superlattice_after_relaxing": {"cell_A": [[7.99, 0.0, 0.0], [0.0, 11.3, 0.0], [0.0, 0.0, 31.767]], "symbols": ["Al", "As", "Al", "As", "Al", "As", "Al", "As", "Al", "As", "Al", "As", "Al", "P", "Al", "As", "Al", "As", "Al", "As", "Al", "P", "Al", "P", "Al", "As", "Al", "As", "Al", "P", "Al", "As", "Al", "As", "Al", "As", "Al", "As", "Al", "As", "Al", "As", "Al", "As", "Al", "P", "Al", "As", "Al", "As", "Al", "As", "Al", "P", "Al", "P", "Al", "As", "Al", "As", "Al", "P", "Al", "As", "Mg", "S", "Mg", "S", "Mg", "S", "Mg", "S", "Mg", "S", "Mg", "S", "Mg", "S", "Mg", "S", "Mg", "S", "Mg", "S", "Mg", "S", "Mg", "S", "Mg", "S", "Mg", "S", "Mg", "S", "Mg", "S", "Mg", "S", "Mg", "S", "Mg", "S", "Mg", "S", "Mg", "S", "Mg", "S", "Mg", "S", "Mg", "S", "Mg", "S", "Mg", "S", "Mg", "S", "Mg", "S", "Mg", "S", "Mg", "S", "Mg", "S", "Mg", "S"], "positions_A": [[7.986, 11.405, 1.012], [7.98, 1.599, 2.96], [1.998, 3.013, 2.986], [1.996, 4.365, 0.964], [-0.0, 11.444, 4.946], [7.982, 1.592, 6.914], [2.04, 2.952, 6.942], [2.005, 4.42, 4.988], [7.989, 5.743, 1.018], [7.983, 7.219, 2.977], [2.0, 8.642, 2.987], [1.996, 10.025, 0.983], [7.948, 5.799, 5.004], [7.983, 7.218, 6.922], [1.997, 8.554, 6.941], [2.007, 10.037, 4.992], [3.999, 0.102, 1.027], [4.004, 1.598, 2.98], [5.991, 3.051, 3.042], [5.993, 4.364, 0.991], [3.995, 0.183, 4.999], [4.004, 1.59, 6.922], [5.951, 2.988, 6.907], [5.984, 4.42, 4.999], [3.996, 5.738, 1.01], [4.002, 7.22, 2.961], [5.989, 8.654, 2.973], [5.993, 10.022, 0.965], [4.036, 5.813, 4.99], [4.002, 7.219, 6.919], [5.993, 8.562, 6.945], [5.983, 10.037, 4.988], [7.984, 11.457, 8.895], [7.982, 1.589, 10.89], [1.999, 3.005, 10.915], [2.003, 4.415, 8.906], [0.0, 11.464, 12.882], [7.98, 1.558, 14.867], [2.036, 2.882, 14.824], [2.001, 4.421, 12.924], [7.988, 5.834, 8.856], [7.984, 7.217, 10.887], [2.004, 8.637, 10.919], [2.006, 10.041, 8.904], [7.947, 5.809, 12.907], [7.982, 7.19, 14.824], [1.999, 8.473, 14.806], [2.006, 10.049, 12.926], [4.001, 0.193, 8.857], [4.003, 1.59, 10.883], [5.991, 3.04, 10.948], [5.987, 4.413, 8.907], [3.996, 0.2, 12.907], [4.007, 1.576, 14.825], [5.956, 2.922, 14.773], [5.988, 4.418, 12.913], [3.997, 5.843, 8.86], [4.001, 7.215, 10.888], [5.986, 8.646, 10.914], [5.984, 10.041, 8.904], [4.037, 5.813, 12.903], [4.004, 7.189, 14.823], [5.992, 8.488, 14.821], [5.984, 10.05, 12.928], [7.989, 11.179, 16.801], [7.99, 1.248, 18.831], [1.999, 2.649, 18.779], [2.01, 4.125, 16.796], [7.99, 11.134, 20.812], [7.99, 1.251, 22.798], [1.998, 2.658, 22.768], [1.997, 4.068, 20.772], [7.99, 11.133, 24.787], [7.99, 1.248, 26.782], [1.998, 2.656, 26.743], [1.998, 4.075, 24.757], [7.99, 11.126, 28.774], [7.991, 1.288, 30.767], [1.997, 2.738, 30.758], [1.997, 4.081, 28.718], [7.992, 5.58, 16.747], [7.992, 6.9, 18.814], [2.0, 8.301, 18.788], [2.011, 9.733, 16.774], [7.99, 5.478, 20.794], [7.99, 6.896, 22.785], [1.998, 8.307, 22.767], [1.997, 9.726, 20.774], [7.99, 5.484, 24.781], [7.99, 6.896, 26.781], [1.998, 8.305, 26.745], [1.998, 9.724, 24.758], [7.99, 5.479, 28.78], [7.991, 6.941, 30.778], [1.998, 8.396, 30.77], [1.998, 9.729, 28.722], [3.998, 11.231, 16.729], [3.996, 1.245, 18.8], [5.992, 2.653, 18.757], [5.981, 4.133, 16.767], [3.996, 11.135, 20.791], [3.996, 1.248, 22.784], [5.992, 2.66, 22.763], [5.994, 4.066, 20.759], [3.996, 11.136, 24.781], [3.996, 1.247, 26.781], [5.992, 2.658, 26.749], [5.992, 4.074, 24.757], [3.995, 11.129, 28.779], [3.994, 1.289, 30.78], [5.993, 2.739, 30.776], [5.993, 4.079, 28.73], [3.994, 5.601, 16.76], [3.994, 6.903, 18.83], [5.991, 8.296, 18.794], [5.98, 9.736, 16.79], [3.996, 5.474, 20.802], [3.995, 6.896, 22.789], [5.992, 8.307, 22.768], [5.993, 9.724, 20.776], [3.995, 5.484, 24.783], [3.995, 6.896, 26.781], [5.992, 8.305, 26.743], [5.992, 9.724, 24.758], [3.995, 5.478, 28.777], [3.994, 6.94, 30.774], [5.992, 8.389, 30.76], [5.992, 9.729, 28.718]]}, "run_times": ["r²SCAN+rVV10 relaxation of a strained layer in VASP, 2 runs (4 to 32 atoms): 58 to 910 s each on 16 vCPUs (Intel Xeon).", "r²SCAN and HSE06 levels of a strained layer in VASP, 2 runs (4 to 32 atoms): 86 to 548 s each on 16 vCPUs (AMD EPYC, Intel Xeon).", "r²SCAN levels of a strained layer, without and with spin–orbit coupling, in VASP, 2 runs (4 to 32 atoms): 33 to 385 s each on 16 vCPUs (AMD EPYC, Intel Xeon).", "r²SCAN relaxation of the superlattice in VASP (128 atoms): 2,368 s on 60 vCPUs (Intel Xeon)."]}